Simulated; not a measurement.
{"series": "Reduction of Ti(IV) with 1 × chloride, at a net charge of q, to Ti(III), with a proton for each electron", "what_changes": "the net charge q, by protons", "about": "These values are gathered from the members' own records, and the series may have further members that aren't given here. A pair of members is compared in the methods that have both. The methods disagree on it if two put it in opposite orders, each by more than any stated margin, and it's otherwise too close to tell if one is within that margin. Signs are counted likewise. A percentage is null where the mean size is within the margin. Agreement between methods doesn't show that they're right.", "quantities": [{"quantity": "standard potential against the hydrogen electrode, in V, with 12 outer waters", "methods_and_checks": ["Single points in def2-TZVPD and SMD water, with any CCSD(T) in a local approximation (DLPNO) and near its basis limit, on B3LYP-D4's structures and vibrations of the lowest forms that a learned potential proposed, at 25 °C. Any CCSD(T) has ωB97M-V's outer waters. All methods share their arrangements, which scatter by about 6 kJ/mol a solute, so small differences between members may be chance. Against 76 potentials that were measured, or follow from measured constants, ωB97M-V's values with 12 outer waters were 0.20 V off on average (34% of their mean size), with a mean error of +0.12. The other methods' average misses were: PBE0-D3(BJ) 0.19, r²SCAN-D4 0.31, CCSD(T) 0.08 (on 12). Between like-charged cases that differ only in the ion or the ligand, the 104 changes were off by 35% of their measured mean size, and 96% of the 83 of 0.2 V or more had the right sign. Within one oxidation state, the 46 changes were off by 14% of their measured mean size, and 100% of the 35 of 0.2 V or more had the right sign. The check of ωB97M-V, whose marks were 0.3 V, 50% and 85%, was passed."], "members": [{"member": "q = +2", "note": "[TiCl(OH)(H₂O)₄]²⁺ + H⁺ + e⁻ ⇌ [TiCl(H₂O)₅]²⁺.", "ωB97M-V": 0.39, "PBE0-D3(BJ)": 0.16, "r²SCAN-D4": -0.46}, {"member": "q = +1", "note": "[TiOCl(H₂O)₄]⁺ + H⁺ + e⁻ ⇌ [TiCl(OH)(H₂O)₄]⁺.", "ωB97M-V": 0.23, "PBE0-D3(BJ)": 0.0, "r²SCAN-D4": -0.47}, {"member": "q = 0", "note": "[TiCl(OH)₃(H₂O)₂] + H⁺ + e⁻ ⇌ [TiCl(OH)₂(H₂O)₃].", "ωB97M-V": 0.09, "PBE0-D3(BJ)": -0.1, "r²SCAN-D4": -0.58}, {"member": "q = −1", "note": "[TiCl(OH)₄(H₂O)]⁻ + H⁺ + e⁻ ⇌ [TiCl(OH)₃(H₂O)₂]⁻.", "ωB97M-V": 0.03, "PBE0-D3(BJ)": -0.15, "r²SCAN-D4": -0.64}, {"member": "q = −2", "note": "[TiO₂Cl(OH)]²⁻ + 2 H₂O + H⁺ + e⁻ ⇌ [TiCl(OH)₄(H₂O)]²⁻.", "ωB97M-V": 0.02, "PBE0-D3(BJ)": -0.39, "r²SCAN-D4": -0.73}], "agreement": {"margin": 0.05, "all methods": {"on_each_member's_sign": {"agree": 0, "disagree": 3, "too_close_to_tell": 2}, "on_each_pair's_order": {"agree": 7, "disagree": 0, "too_close_to_tell": 3}}, "PBE0-D3(BJ) against ωB97M-V": {"on_each_member's_sign": {"agree": 1, "disagree": 1, "too_close_to_tell": 3}, "on_each_pair's_order": {"agree": 8, "disagree": 0, "too_close_to_tell": 2}, "mean_difference": -0.248, "mean_absolute_difference_as_percent_of_the_mean_size": 163.2, "mean_absolute_difference_in_changes_between_members_as_percent_of_their_mean_size": 53.2}, "r²SCAN-D4 against ωB97M-V": {"on_each_member's_sign": {"agree": 0, "disagree": 3, "too_close_to_tell": 2}, "on_each_pair's_order": {"agree": 8, "disagree": 0, "too_close_to_tell": 2}, "mean_difference": -0.728, "mean_absolute_difference_as_percent_of_the_mean_size": 478.9, "mean_absolute_difference_in_changes_between_members_as_percent_of_their_mean_size": 46.8}}}, {"quantity": "standard potential against the hydrogen electrode, in V, with no outer waters", "methods_and_checks": ["Single points in def2-TZVPD and SMD water, with any CCSD(T) in a local approximation (DLPNO) and near its basis limit, on B3LYP-D4's structures and vibrations of the lowest forms that a learned potential proposed, at 25 °C. Each species' form was chosen by ωB97M-V, allowing for outer waters, and so needn't be its lowest without them, or in another method. Against 76 potentials that were measured, or follow from measured constants, ωB97M-V's values with no outer waters were 0.47 V off on average (83% of their mean size), with a mean error of +0.43. The other methods' average misses were: PBE0-D3(BJ) 0.36, r²SCAN-D4 0.27, LC-ωPBE-D3(BJ) 0.44, CCSD(T) 0.29 (on 12). Between like-charged cases that differ only in the ion or the ligand, the 104 changes were off by 29% of their measured mean size, and 99% of the 83 of 0.2 V or more had the right sign. Within one oxidation state, the 46 changes were off by 18% of their measured mean size, and 100% of the 35 of 0.2 V or more had the right sign. The check of ωB97M-V, whose marks were 0.3 V, 50% and 85%, was missed."], "members": [{"member": "q = +2", "note": "[TiCl(OH)(H₂O)₄]²⁺ + H⁺ + e⁻ ⇌ [TiCl(H₂O)₅]²⁺.", "ωB97M-V": 0.82, "PBE0-D3(BJ)": 0.66, "r²SCAN-D4": 0.11, "LC-ωPBE-D3(BJ)": 0.92}, {"member": "q = +1", "note": "[TiOCl(H₂O)₄]⁺ + H⁺ + e⁻ ⇌ [TiCl(OH)(H₂O)₄]⁺.", "ωB97M-V": 0.32, "PBE0-D3(BJ)": 0.2, "r²SCAN-D4": -0.26, "LC-ωPBE-D3(BJ)": 0.36}, {"member": "q = 0", "note": "[TiCl(OH)₃(H₂O)₂] + H⁺ + e⁻ ⇌ [TiCl(OH)₂(H₂O)₃].", "ωB97M-V": -0.1, "PBE0-D3(BJ)": -0.28, "r²SCAN-D4": -0.79, "LC-ωPBE-D3(BJ)": -0.02}, {"member": "q = −1", "note": "[TiCl(OH)₄]⁻ + H₂O + H⁺ + e⁻ ⇌ [TiCl(OH)₃(H₂O)₂]⁻.", "ωB97M-V": -0.56, "PBE0-D3(BJ)": -0.75, "r²SCAN-D4": -1.16, "LC-ωPBE-D3(BJ)": -0.52}, {"member": "q = −2", "note": "[TiO₂Cl(OH)]²⁻ + H₂O + H⁺ + e⁻ ⇌ [TiCl(OH)₄]²⁻.", "ωB97M-V": -0.06, "PBE0-D3(BJ)": -0.26, "r²SCAN-D4": -0.69, "LC-ωPBE-D3(BJ)": -0.05}], "agreement": {"margin": 0.05, "all methods": {"on_each_member's_sign": {"agree": 2, "disagree": 1, "too_close_to_tell": 2}, "on_each_pair's_order": {"agree": 9, "disagree": 0, "too_close_to_tell": 1}}, "PBE0-D3(BJ) against ωB97M-V": {"on_each_member's_sign": {"agree": 5, "disagree": 0}, "on_each_pair's_order": {"agree": 9, "disagree": 0, "too_close_to_tell": 1}, "mean_difference": -0.17, "mean_absolute_difference_as_percent_of_the_mean_size": 45.7, "mean_absolute_difference_in_changes_between_members_as_percent_of_their_mean_size": 6.0}, "r²SCAN-D4 against ωB97M-V": {"on_each_member's_sign": {"agree": 4, "disagree": 1}, "on_each_pair's_order": {"agree": 9, "disagree": 0, "too_close_to_tell": 1}, "mean_difference": -0.642, "mean_absolute_difference_as_percent_of_the_mean_size": 172.6, "mean_absolute_difference_in_changes_between_members_as_percent_of_their_mean_size": 11.0}, "LC-ωPBE-D3(BJ) against ωB97M-V": {"on_each_member's_sign": {"agree": 3, "disagree": 0, "too_close_to_tell": 2}, "on_each_pair's_order": {"agree": 9, "disagree": 0, "too_close_to_tell": 1}, "mean_difference": 0.054, "mean_absolute_difference_as_percent_of_the_mean_size": 14.5, "mean_absolute_difference_in_changes_between_members_as_percent_of_their_mean_size": 6.9}}}]}